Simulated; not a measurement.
{"formula": "CaSe2", "space_group": "I4/mcm", "property": "lattice thermal conductivity", "of": {"temperature_K": 600}, "method": {"name": "the phonons' Boltzmann equation with three-phonon, four-phonon and isotope scattering, and wave-like tunnelling between branches, on forces from r²SCAN", "program": "The DFT code, phono3py 4.13 and FourPhonon 1.3, with our own scripts for the force constants", "known_error": "In our test of r²SCAN near 300 K on 7 crystals with such strongly damped phonons, it was typically a factor of 1.4 from the measured value, and mostly too low."}, "notes": ["The conductivity is a mean over directions, for the perfect lattice as it is at 0 K, whether or not that survives to this temperature.", "The force constants were fitted to the forces in 108 randomly displaced supercells, with Born charges found by perturbation theory with r²SCAN.", "The strongest bonds set the cubic forces' share, which says little of a loosely held atom.", "The carriers' medians are weighted by the heat that each mode carries, and that of the free path needn't be the product of the other two. These medians follow whichever modes still carry the heat, so more scattering can raise them.", "Branches are counted from the lowest at each wavevector.", "The phonons' mesh has 2,178 wavevectors, and a listed mode's share of the heat is that of all its equivalent wavevectors together. The modes nearest Γ also stand for the longer waves that the mesh misses, so their shares, and those of the lowest frequencies, depend on the mesh.", "Tunnelling between branches is in the conductivity, and is left out of the shares of the heat and of the medians.", "Wavevectors q are in the reciprocal axes of the conventional cell."], "caution": "Some of these results are doubtful; see the notes after them.", "structure": {"cell": {"a": 6.264, "c": 7.517}, "sites": [["Ca", "4a", 0, 0, 0.25], ["Se", "8h", 0.1355, 0.6355, 0]], "relaxed_in": "r²SCAN", "starting_structure": "a calculated one from the Alexandria database"}, "values": {"conductivity_W_per_m_K": 1.6, "conductivity_by_axis_W_per_m_K": {"a": 1.8, "b": 1.8, "c": 1.4}, "isotopically_pure_conductivity_W_per_m_K": 1.6, "conductivity_in_100_nm_grains_W_per_m_K": 1.4, "conductivity_by_axis_within_one_100_nm_grain_W_per_m_K": {"a": 1.5, "b": 1.5, "c": 1.1}, "frequency_below_which_heat_is_carried_in_100_nm_grains_cm-1": {"50%": 68, "90%": 133}, "percent_of_heat_by_the_lowest_three_branches_in_100_nm_grains": 67, "lattice_thermal_diffusivity_mm2_per_s": 0.97, "isochoric_heat_capacity_MJ_per_m3_K": 1.67, "heat_carriers": {"median_free_path_nm": 7.4, "median_speed_km_per_s": 2.5, "median_lifetime_ps": 2.7, "percent_of_heat_capacity_that_carries_half_the_heat": 2.1}, "frequency_below_which_heat_is_carried_cm-1": {"50%": 62, "90%": 127}, "percent_of_heat_by_frequency_cm-1": {"0 to 20": 8, "20 to 40": 20, "40 to 60": 20, "60 to 80": 22, "80 to 100": 10, "100 to 120": 8, "120 to 140": 4, "140 to 160": 2, "160 to 180": 2, "over 180": 4}, "percent_of_heat_by_branch": {"1": 21, "2": 26, "3": 24, "4": 5, "5": 4, "6": 2, "7 to 18": 18}, "modes_that_carry_the_most_heat": [{"branch": 1, "at": "q = (1/11, 0, 1/9)", "equivalent_wavevectors": 8, "frequency_cm-1": 19, "speed_km_per_s": 2.7, "lifetime_ps": 40, "percent_of_heat": 3.2}, {"branch": 3, "at": "q = (1/11, 0, 0)", "equivalent_wavevectors": 4, "frequency_cm-1": 22, "speed_km_per_s": 4.4, "lifetime_ps": 24, "percent_of_heat": 3.0}, {"branch": 3, "at": "q = (0, 0, 1/9)", "equivalent_wavevectors": 2, "frequency_cm-1": 22, "speed_km_per_s": 4.3, "lifetime_ps": 41, "percent_of_heat": 2.5}, {"branch": 2, "at": "q = (1/11, 0, 0)", "equivalent_wavevectors": 4, "frequency_cm-1": 19, "speed_km_per_s": 3.8, "lifetime_ps": 24, "percent_of_heat": 2.3}, {"branch": 3, "at": "q = (1/11, 1/11, 0)", "equivalent_wavevectors": 4, "frequency_cm-1": 38, "speed_km_per_s": 5.4, "lifetime_ps": 12, "percent_of_heat": 2.0}, {"branch": 3, "at": "q = (2/11, 1/11, 1/9)", "equivalent_wavevectors": 16, "frequency_cm-1": 58, "speed_km_per_s": 4.8, "lifetime_ps": 4.0, "percent_of_heat": 1.6}, {"branch": 3, "at": "q = (1/11, 1/11, 1/9)", "equivalent_wavevectors": 8, "frequency_cm-1": 41, "speed_km_per_s": 5.0, "lifetime_ps": 5.5, "percent_of_heat": 1.4}, {"branch": 3, "at": "q = (2/11, 1/11, 0)", "equivalent_wavevectors": 8, "frequency_cm-1": 56, "speed_km_per_s": 5.0, "lifetime_ps": 6.3, "percent_of_heat": 1.4}], "heat_capacity_weighted_anharmonic_linewidth_percent_of_frequency": 5.3, "cubic_forces_at_classical_thermal_displacements_percent_of_harmonic": 27, "four_phonon_percent_of_heat_carrying_phonons_scattering": 13, "tunnelling_percent_of_conductivity": 11}, "ground_state": {"method": "r²SCAN", "program": "dft", "energy_above_hull_meV_per_atom": 59, "magnetic_order": "none"}, "notes_on_the_results": {"notes": ["The conductivity would be 14% higher without four-phonon scattering, and 1% higher in the relaxation-time approximation.", "Our own correction for the longest sound waves, which phono3py's mesh samples poorly, gives 7% of the conductivity.", "The grains' walls are taken to scatter every phonon. The conductivity in grains includes 0.18 W/(m K) of tunnelling, which was calculated again with the walls' scattering added to the modes' widths. The values by axis within one grain include tunnelling.", "Tunnelling isn't calculated again for the mean values without four-phonon scattering and with one isotope of each element, but is held at 0.18 W/(m K).", "By the fitted force constants, the lowest optical mode at Γ is 64 cm⁻¹, moving the atoms mostly perpendicular to c, with 92% of its kinetic energy on Se; and the lowest mode of the waves that double the cell, at q = (1/2, 1/2, 0), is 49 cm⁻¹, moving the atoms mostly perpendicular to c, with 100% of its kinetic energy on Se. A mode can be low because its atoms are heavy, so these shares needn't show which atom is held most loosely.", "At 600 K its phonons are strongly damped. Heat then also shifts their frequencies, which is left out, and can change the value by a third or more.", "A separate calculation of its harmonic spectrum, by frozen waves, found no imaginary mode at its own wavevectors.", "The remaining notes are on the crystal's structure and ground state.", "At its size, the gap in r²SCAN is typically 20 to 40% too narrow, by our tests, and can be under half the real one."]}, "run_times": {"this_property": ["Drawing of randomly displaced supercells: 1 s on 4 vCPUs (AMD EPYC).", "r²SCAN single point, 110 runs: from 9 s (18 atoms, 12 k-points) to 70 s (30 atoms, 9 k-points) on 4 vCPUs (Intel Xeon), summing to 57 min.", "r²SCAN single point, 2 runs (30 atoms, 16 k-points): 10 to 32 s each on 16 vCPUs.", "r²SCAN DFPT permittivity and Born charges with their ground state (6 atoms, 5×5×5 k-mesh, further k-points of its own for the field's response): 21 s on 4 vCPUs (Intel Xeon).", "phono3py and FourPhonon, phonon Boltzmann transport with three-phonon scattering and randomly sampled four-phonon processes, after a fit of force constants to given forces (6 atoms, 2,178 three-phonon q-points): 3.2 min on 16 vCPUs (AMD EPYC).", "Together these used 4.9 vCPU-hours."]}}